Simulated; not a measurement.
{"fragment": "RhH(PF3)2", "formula": "RhP2HF6", "face": "RhAl(110)", "about": "Part of a network of reactions for the thermal atomic layer deposition of RhAl on itself. The slab was cut from the crystal at rev-vdW-DF2's lattice (a = 2.990 Å), and is 6.4 Å thick, with its lowest 50% of atoms held and Al and Rh outermost. In rev-vdW-DF2 it had the lowest surface energy of 8 endings of 5 low-index faces that aren't polar, each in its smallest cell, at chemical potentials midway between those of the film's equilibria with its two neighbouring solids. In rev-vdW-DF2's tests of this slab with Cl, CO and an adatom, a finer k-mesh than the energies' moved an energy of adsorption by up to 0.04 eV (2.3%), a wider cell (where the site was the same) by 0.009 eV (0.5%), and more held layers by 0.06 eV (3.7%), where the percentages are of those energies' mean size.", "method": "Plane-wave PAW DFT. rev-vdW-DF2 made the structures and vibrations, from starts that learned potentials proposed, and r²SCAN+rVV10, optB88-vdW and RPBE are single points on those structures. optB88-vdW is close kin to rev-vdW-DF2, so their agreement shows little, and RPBE has no dispersion, so it binds large fragments too weakly. A star marks what is adsorbed. Each fragment is alone in its cell on a clean face, where a film that grows is crowded and rough. Energies are electronic, with no zero-point energy unless they say so. The slab is Al32Rh32, with its lowest 32 atoms held, in a cell of 1.01 nm² by 25 Å, with a dipole correction. Its k-mesh is 2×2 shifted for structures and 3×3 for energies, which are extrapolated from a Gaussian smearing of 0.2 eV. Each energy had a search for lower electronic states. rev-vdW-DF2's also tested for a magnet, and the other methods have spin only where it found one. Free molecules and solids were relaxed in rev-vdW-DF2 too, in cells and meshes of their own, and each method has one cutoff for them and the slab. Atoms count as bonded within 1.22 times the sum of their covalent radii plus 0.1 Å, and hollows of different stacking aren't told apart. Wavenumbers are with the slab held still, so by the reduced mass the stretch of a bond to one of its atoms is too low, by up to about half where that atom is much the lighter.", "search": "The learned potential PET-MAD relaxed 112 starts, which were made by docking it at random sites. It then tried 96 changes to the lowest. Another learned potential relaxed 144 more starts. DFT relaxed 5 of the proposed structures.", "known_errors": ["Against 9 binding energies of H, O and small molecules on Ru, Rh and Ir, derived from measurements, the mean absolute error was 0.33 eV (29% of the mean size) in rev-vdW-DF2, 0.49 (43%) in r²SCAN+rVV10, 0.33 (29%) in optB88-vdW and 0.29 (25%) in RPBE. In rev-vdW-DF2, all of them were too strong. RPBE's error is mostly that of NH₃ and two alkanes, which it binds too weakly or not at all. In rev-vdW-DF2, 7 differences between them of over 0.2 eV (0.61 on average) were 25% off, and 100% had the right sign. So rev-vdW-DF2 missed our pass mark (0.2 eV and 25%, with differences under 50% off and 85% right in sign). Trends between faces are barely tested. No measured case had a halogen, a precursor or a large ligand, or was on Mo or a compound.", "In all 26 whole reactions that were checked against tabulated enthalpies (of metal halides, carbonyls and RuO₄), all four methods put the way from the gaseous precursor to the film too far uphill, by a mean 1.6 to 1.9 eV a molecule (47% to 57% of the mean size). Their spread doesn't show this error, and how it's shared among the steps is unknown.", "A random 75 early fragments were searched again, about three times as hard and from another seed. In rev-vdW-DF2 that found a state over 0.1 eV lower (3% of a mean formation energy) in 6 of them, by at most 0.8 eV. The larger ones among them had had about 50 to 65 starts on PET-MAD, where later ones have 112."], "first_starts_that_became_something_else_on_PET-MAD": {"RhH(PF2)(PF3)* + F*": 29, "RhH(PF)(PF3)* + 2 F*": 6, "Rh(PF2)(PF3)* + F* + H*": 5, "RhH(PF2)2* + 2 F*": 4, "others": 17}, "formation_energy_eV": {"reaction": "Rh(solid) + 6 HF(g) + 2 PH3(g) → RhH(PF3)2* + 5.5 H2(g)", "rev-vdW-DF2": -5.59, "r²SCAN+rVV10": -6.32, "optB88-vdW": -5.9, "RPBE": -3.87, "range": "2.45 eV, 45% of their mean size (0.73 eV without RPBE)", "signs": "agree"}, "in_rev-vdW-DF2": {"bonded": "Rh to 2 Al and 2 Rh; H to 1 Rh", "bonds_to_the_slab_Å": {"Rh1–Al(s)": [2.43, 2.56], "Rh1–Rh(s)": [2.9, 2.95], "H10–Rh(s)": [1.73]}, "own_bonds_Å": {"Rh1–P3": 2.2, "F2–P3": 1.59, "P3–F4": 1.58, "P3–F5": 1.59, "Rh1–P7": 2.22, "F6–P7": 1.58, "P7–F8": 1.58, "P7–F9": 1.58, "Rh1–H10": 1.8}, "bader_charge_e": -0.85, "bader_charges_e": {"Rh1": -0.7, "F2": -0.82, "P3": 2.36, "F4": -0.81, "F5": -0.79, "F6": -0.79, "P7": 2.44, "F8": -0.79, "F9": -0.81}, "work_function_eV": {"clean": 5.05, "with_it": 5.29}, "d_band_centre_of_the_bonded_atoms_when_clean_eV": -1.61, "largest_move_of_a_slab_atom_Å": 0.11, "wavenumbers_cm-1": "21 27 33 35 51 65 82 95 116 165 172 197 210 248 276 316 343 349 374 435 477 494 767 778 803 816 831 843 1085 1334", "structure_Å": "Rh1 0.00 0.00 1.87; F2 -1.71 2.76 2.84; P3 -1.58 1.18 2.86; F4 -3.11 0.78 2.88; F5 -1.38 1.09 4.44; F6 -1.20 -2.14 4.04; P7 0.14 -1.55 3.46; F8 0.84 -1.20 4.83; F9 0.88 -2.91 3.17; H10 1.64 -0.65 1.54; Al(s) 0.92 1.40 -0.06; Al(s) -0.90 -1.17 -0.06; Rh(s) -1.70 1.35 -0.12; Rh(s) 1.79 -1.09 -0.13"}, "run_times": ["a search for a fragment's poses with the learned potential PET-MAD (74 atoms): 700 s on 16 vCPUs (Intel Xeon).", "relaxations with a learned potential, and not DFT (74 atoms): 34 s on one shared H100.", "rev-vdW-DF2 relaxation of a slab, 6 runs (64 to 74 atoms): 21 to 597 s each on 16 vCPUs (AMD EPYC, Intel Xeon).", "rev-vdW-DF2 single point on a slab, with a search for lower electronic states, 3 runs (64 to 74 atoms): 12 to 235 s each on 16 vCPUs (AMD EPYC).", "r²SCAN+rVV10 single point on a slab, with a search for lower electronic states, 2 runs (64 to 74 atoms): 72 to 549 s each on 16 vCPUs (AMD EPYC, Intel Xeon).", "optB88-vdW single point on a slab, with a search for lower electronic states, 2 runs (64 to 74 atoms): 21 to 28 s each on 16 vCPUs (AMD EPYC).", "RPBE single point on a slab, with a search for lower electronic states, 2 runs (64 to 74 atoms): 18 to 57 s each on 16 vCPUs (AMD EPYC, Intel Xeon).", "rev-vdW-DF2 force constants of an adsorbate by finite differences in the DFT code, 2 runs (74 atoms): 279 to 531 s each on 16 vCPUs (AMD EPYC, Intel Xeon)."]}